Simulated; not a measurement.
{"formula": "CaSn(AsO4)2", "space_group": "C2/m", "property": "surface energy and band edges", "of": {"face": "(1 1 -2)", "termination": "O, with O at 0.80 Å beneath it as cut"}, "method": {"name": "r²SCAN on a slab, with HSE06 for the band edges that are marked so", "program": "dft", "known_error": "In our tests on ten faces, ionisation energies were on average 0.4 eV off in HSE06 and 0.8 in r²SCAN, and up to 1.1 and 1.7 too low (MgO), and seven faces' affinities 0.3 and 0.4 eV off on average, and up to 0.9 and 1.2; the surface energy is untested."}, "notes": ["The band edges are the crystal's own, and leave out the face's states in the gap.", "The cut isn't flat, but goes round some atoms.", "The cut breaks 7.0 Ca–O (2.33 to 2.47 Å) and 3.5 Sn–O (2.08 Å) bonds per nm², for the two new faces together.", "The slab is bare and stoichiometric. A learned potential (PET-OMat) chose its cut and starting positions, from which r²SCAN relaxed it, with its middle held. A reconstruction may have been missed.", "The values leave out spin–orbit coupling.", "The remaining notes are on the crystal's structure and ground state.", "The gap in r²SCAN is typically 20 to 30% too narrow, by our tests."], "structure": {"cell": {"a": 8.125, "b": 5.541, "c": 7.226, "beta": 91.38}, "sites": [["Ca", "2a", 0, 0, 0], ["Sn", "2c", 0, 0, 0.5], ["As", "4i", 0.3638, 0, 0.7288], ["O", "4i", 0.2466, 0, 0.5331], ["O", "4i", 0.2788, 0, 0.9328], ["O", "8j", 0.0157, 0.2465, 0.2842]], "relaxed_in": "r²SCAN", "starting_structure": "a calculated one, made by putting other elements into a structure from the Materials Project or the Crystallography Open Database and relaxing it with the learned potential PET-OMat", "slab": {"atoms": 72, "thickness_A": 17.1, "surface_cell": {"a": 4.92, "b": 11.68, "gamma": 97.2}}}, "values": {"surface_energy_J_per_m2": 0.72, "ionisation_energy_eV": 7.87, "electron_affinity_eV": 4.69, "ionisation_energy_hse06_eV": 8.72, "electron_affinity_hse06_eV": 4.41, "gap_at_face_eV": 2.82, "filled_surface_states_above_valence_top_eV": 0.36, "tensile_surface_stress_averaged_over_directions_N_per_m": 1.5, "outer_atoms_move_out_from_slab_middle_A": {"O": -0.23}}, "ground_state": {"method": "r²SCAN", "program": "dft", "energy_above_hull_meV_per_atom": 36, "magnetic_order": "none"}, "run_times": {"this_property": ["The learned potential PET-OMat, first guess at the structure, which DFT may not use (12 atoms): 9 s on 4 vCPUs (AMD EPYC).", "The learned potential PET-OMat, screening and relaxations of candidate slabs, 3 runs (at most 128 atoms): from 2.5 min (1 face) to 14 min (13 faces) on 16 vCPUs (AMD EPYC), summing to 20 min.", "r²SCAN relaxation in a fixed cell, 6 runs (cell with vacuum): from 24 s (48 atoms, 8 k-points, 6 steps) to 81 s (120 atoms, 4 k-points, 9 steps) on 16 vCPUs (AMD EPYC), summing to 4.2 min.", "r²SCAN single point, 10 runs: from 7 s (24 atoms, 63 k-points) to 93 s (120 atoms, 9 k-points, cell with vacuum) on 16 vCPUs (AMD EPYC), summing to 4.7 min.", "r²SCAN single point (12 atoms, 90 k-points): 13 s on 4 vCPUs (AMD EPYC).", "r²SCAN single point with band energies, 3 runs (cell with vacuum): from 66 s (72 atoms, 15 k-points, bands at 22 k-points) to 2.4 min (120 atoms, 9 k-points, bands at 17 k-points) on 16 vCPUs (AMD EPYC), summing to 4.8 min.", "r²SCAN single point with band energies, 2 runs (12 atoms, bands at 1 k-point): 7 s (32 k-points) and 8 s (48 k-points) on 4 vCPUs (AMD EPYC).", "HSE06 single point with band energies (12 atoms, 32 k-points, bands at 2 k-points): 24 s on 16 vCPUs (AMD EPYC).", "HSE06 single point, 2 runs (48 atoms, 6 k-points, cell with vacuum): 70 to 78 s each on 16 vCPUs (AMD EPYC).", "Together these used 9.9 vCPU-hours.", "These runs were for 3 cuts of its faces together."]}}